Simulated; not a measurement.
{"formula": "ZnO", "space_group": "R3m", "property": "second-order optical susceptibility", "method": {"name": "r²SCAN perturbation theory to third order, for the electrons at low frequency with the ions held", "program": "The DFT code, with our own scripts for the figures over directions", "known_error": "In our tests on CdTe, ZnGeP₂, GaAs and ZnO, whose gaps in r²SCAN are under 1.5 eV, the largest entries were 1.2, 1.2, 1.35 and 3.2 times those measured with infrared light (ZnO's by Zu et al., arXiv:2304.14532), and a smaller entry was far rougher."}, "notes": ["The response has local fields but no excitons, and keeps r²SCAN's own gap, which is about 1.2 eV on its k-mesh, though a mesh can miss the band edges.", "d is half of χ⁽²⁾, in Voigt's notation with x along a and z along c. Symmetry, and Kleinman's at low frequency, gives the entries that aren't listed, and all change sign in the inverted crystal.", "A powder's d is Kurtz and Perry's root mean square over orientations, which ignores phase matching. The largest d is a size, without its sign.", "Miller's ratio is the powder's d over the cube of the mean linear susceptibility.", "r²SCAN can make the gap of an oxide of Zn far too narrow and the electrons' response too large, as in our tests it made ZnO's d₃₃ three times what Zu et al. (arXiv:2304.14532) measured.", "The remaining notes are on the crystal's structure and ground state.", "The gap of an oxide of Zn, Cd, In or tetravalent Sn in r²SCAN is often half the real one."], "structure": {"cell": {"a": 3.229, "c": 23.531}, "sites": [["Zn", "3a", 0, 0, 0], ["Zn", "3a", 0, 0, 0.2221], ["Zn", "3a", 0, 0, 0.4444], ["O", "3a", 0, 0, 0.0839], ["O", "3a", 0, 0, 0.3062], ["O", "3a", 0, 0, 0.5283]], "relaxed_in": "r²SCAN", "starting_structure": "a calculated one from the Open Quantum Materials Database"}, "values": {"powder_d_pm_per_V": 12.4, "largest_d_with_pump_and_harmonic_polarised_alike_pm_per_V": 23.8, "light_polarised_for_that_d": "along c", "d_pm_per_V": {"d33": -23.8, "d31": 10.1, "d22": -5.16}, "refractive_indices_for_light_polarised": {"across c": 2.099, "along c": 2.109}, "miller_ratio_pm_per_V": 0.31}, "measured": ["Measured on ZnO (zincite, P63mc): refractive index 2.013 (single crystal, at 589 nm, in the basal plane, natural mineral, often Mn-bearing).", "Measured on ZnO (P63mc): refractive index 1.933 (single crystal, at 2000 nm, along c).", "Measured on ZnO (wurtzite, P63mc): refractive index 2 (single crystal, at 600 nm, in the basal plane).", "Measured on ZnO (hexagonal (6mm), P63mc): refractive index 2.015 (at 600 nm, along c).", "Measured on ZnO (zincite, P63mc): refractive index 2 (at 656.3 nm, along c)."], "ground_state": {"method": "r²SCAN", "program": "dft", "energy_above_hull_meV_per_atom": 0, "magnetic_order": "none"}, "run_times": {"this_property": ["r²SCAN DFPT Raman tensors and χ⁽²⁾ with their ground state (6 atoms, 7×7×7 k-mesh, 13×13×13 k-mesh for the density and further k-points of its own for the field's response): 3.6 min on 16 vCPUs (AMD EPYC)."]}}